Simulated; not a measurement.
{"formula": "Ca2InMoO6", "space_group": "C2/m", "property": "altermagnetism and spin splitting", "method": {"name": "r²SCAN+U (U = 2.7 eV on Mo)", "program": "dft", "known_error": "Its classing of a given order agreed with a second analysis for all 137 antiferromagnets in our tests, so it is as sure as the calculated order and structure."}, "notes": ["The remaining notes are on the crystal's structure and ground state.", "The gap in r²SCAN+U may be too narrow, but a U on Mo or W can also open a gap in a crystal that is really a metal.", "r²SCAN+U can choose the wrong magnetic order, or give one to a crystal that really has none.", "A U can give moments to a compound with one d electron that really has none, as it does the metal SrVO₃, and VO₂, whose ions really pair."], "values": {"is_altermagnet": false, "largest_spin_moment_within_a_sphere_μB": 0.53}, "structure": {"cell": {"a": 9.661, "b": 5.677, "c": 5.614, "beta": 125.44}, "sites": [["Ca", "4i", 0.2495, 0, 0.7205], ["In", "2a", 0, 0, 0], ["Mo", "2d", 0, 0.5, 0.5], ["O", "4i", 0.2707, 0, 0.1596], ["O", "8j", 0.0644, 0.2566, 0.3218]], "relaxed_in": "r²SCAN+U (U = 2.7 eV on Mo)", "starting_structure": "a calculated one from the Alexandria database"}, "ground_state": {"method": "r²SCAN+U", "program": "dft", "energy_above_hull_meV_per_atom": 51, "magnetic_order": "antiferromagnetic"}, "notes_on_the_results": {"notes": ["In the calculated order, spins are opposed in 3/5 of the Mo–Mo pairs at 5.61 Å and in all at 5.68 Å. The real crystal's pattern can be another.", "It isn't an altermagnet, since a translation takes one spin's atoms to the other's, which makes the two spins' bands the same at every k-point. None of the orders that were searched is one."]}}